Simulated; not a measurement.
{"film": "Ru", "face": "Ru(10-11)", "precursor": "Ru(C2H5)Cp(CO)2", "co_reactants": ["N2H4"], "abbreviations": {"CpH": "cyclopentadiene, C5H6", "Cp": "cyclopentadienyl, C5H5"}, "about": "A calculated cycle of thermal atomic layer deposition (ALD), in growth on one face of the film itself, so it says nothing of nucleation on another material. Its values are calculated, and use a measurement only where they say so. The precursor and the process may never have been tried, and volatility wasn't calculated. * marks an adsorbed species, (g) a gas and (s) a solid. Formulas show which atoms are joined, and no multiple bonds.", "caveat": "In rev-vdW-DF2's tests of this slab with Cl, CO and an adatom, a finer k-mesh than the energies' moved an energy of adsorption by up to 0.02 eV (1.0%), a wider cell (where the site was the same) by 0.008 eV (0.4%), and more held layers by 0.09 eV (4.8%), where the percentages are of those energies' mean size.", "series": ["Thermal ALD on Ru(10-11) with N2H4, in which the metal's precursor changes", "Thermal ALD on Ru(10-11) from Ru(C2H5)Cp(CO)2, in which the co-reactant changes", "Thermal ALD from Ru(C2H5)Cp(CO)2 and N2H4, in which the film or its face changes"], "conditions": "Ru(C2H5)Cp(CO)2 at 10 Pa for 2 s, then N2H4 at 100 Pa for 10 s, each followed by 5 s in vacuum.", "method": {"slab": "The slab was cut from the crystal at rev-vdW-DF2's lattice (a = 2.711, c = 4.276 Å), and is 6.5 Å thick, with its lowest 50% of atoms held. In rev-vdW-DF2 its surface energy is 10% above that of the lowest face that was tried, (0001).", "dft": "Plane-wave PAW DFT in our DFT code. Each adsorbed fragment and each step was calculated alone on a slab about 11 to 14 Å wide. Learned potentials proposed poses and paths, and rev-vdW-DF2 gave the structures and the adsorbates' harmonic vibrations. r²SCAN+rVV10, optB88-vdW and RPBE are single points on those. optB88-vdW is close kin to rev-vdW-DF2, so their agreement shows little. RPBE has no dispersion, and can leave a molecule unbound on those structures, which acts as a false barrier to its landing, so its kinetics means little for bulky precursors.", "network": "The steps were listed by rule: the loss of each ligand, the scissions of small fragments, chosen transfers of H and of ligands, and the ways to volatile products. A step outside that list may be faster. A metal complex or silane that any of our cycles doses is taken only in the pose in which it lands, even where a step makes it on the face. Some have a form that is lower by 0.2 to about 2 eV, so such a step can be far too slow. A larger ligand breaks down only by the one or two routes that a rough search with the learned potential PET-MAD found easiest, and takes H in one order. That choice matters: for one Ru precursor, adding other cycles' carbon fragments cut the growth 7 to 600 times, and the precursor's own deposition thousands of times.", "rates": "Harmonic transition-state theory, on the adsorbates' own modes less a saddle's lowest, with those under 50 cm⁻¹ raised to that, and ideal gases with their full entropy. There's no tunnelling, and equivalent paths count once. Diffusion and a molecule's landing in its adsorbed state are assumed to have no barrier. An atom joins or leaves a solid, with no barrier, as a bare adatom. On a flat face a lone one usually lies well above the solid, so the last ligand may leave more easily at a real step or island. A metal atom can also do so with one of the face's O, as at a kink, and in a further run with one halogen. Either can give etching, which may or may not be real. Where DFT's layers of a compound film's own elements, or of Al or Zn, gather into islands, atoms also pass straight between those and the solids, which can speed etching as well as growth, though a step's values are a lone adatom's. Other atoms first have to leave theirs.", "simulation": "Our own mean-field rate equations, with 15 sites a nm² and nothing fitted to measurements, ran from the clean face for up to 100 cycles. Residues can go on building up for thousands, so even a growth that isn't marked as still changing may later fall, or stop. By-products never return, one with a metal, Si or B but no C or H leaves no faster than its vapour pressure in that functional allows (where it isn't also a reactant, and the calculated solids and 100 Pa of O2 can make it up; RPBE's is often many powers of ten above the others', and can give false etching), and the face keeps its structure. In a cycle, residues stay on top and block the face, and a solid that their chemical potentials favour is only noted. The precursor was also run by itself, on the steps that all its cycles on this face share, and once more with its metal's carbides, nitrides, oxides and phosphides free to grow and one atomic layer of the film within reach. Any carbon of its own can also become graphite, with no barrier, in a third such run, and in no other. In those three its own O, and its N except on a nitride, are crowded as its other fragments are. No other solid has a surface of its own, so the model can miss the growth of an oxide that ends a real window. The cycles ended sooner only where they repeated exactly, or were very slow to integrate. Any others are marked as still changing if their deposit varied by over 5% plus 0.005 atoms a nm² in the last 30, unless they swing. A swing's mean can depend on the time steps. Bare foreign adatoms that are under 1e-20 a site name no solid, unless the face also holds islands of them, or bare carbon chains.", "crowding": "A fragment's binding weakens as in DFT's layers of it, or of one with the same two or more atoms other than H, and steeply beyond the densest, which a small cell can make too sharp for a large ligand. Any other, and NH3, is raised by the layer's spreading pressure times its van der Waals footprint, and if it's volatile by at most its binding. Any attraction in DFT's layers is left out, unless single atoms gather into islands. A gas with a calculated vapour pressure counts as volatile above 1e-4 Pa, a sharp switch that can itself start or stop the growth. Only this cycle's own layers lend their curves, so another cycle on this face may crowd the same fragment differently. A molecule that may lie on top of the layer takes almost no room, so one that evaporates slowly can pile up past a layer. A metal complex's saddle is raised as its reactants are, and any other by the mean of its two sides. There are no hydrogen bonds between unlike species, so NH3 and H2O are hindered too much. In 5678 of our rev-vdW-DF2 calculations of a fragment or a saddle in a layer of another, made after this rule was chosen, the mean rise was 0.52 eV, and 0.80 eV by this rule, whose mean error was 0.50 eV (77% of the rises' mean size). 40% of those layers were of O, CO, Cl or F, and 75% on pure metals. A full layer can jam, since a step's products need their whole size in it, which can give a false lack of growth. Growth can be very sensitive to those sizes: making one residue 7% smaller cut one cycle's a hundredfold, and giving fragments that differ only in H their own sizes, in place of one, moved some onsets by over 200 K, in several functionals alike. The model also assumes that H crowds only H, that bare metal atoms crowd only each other, that a co-reactant's own O, N, halogen, Si, B, Al or Zn species crowd only each other (but for O beside a halide or oxide precursor), and that all the rest crowd each other. In DFT's layers those groups do crowd each other. The assumption stands in for a real layer's defects and for reactions on top of it, so the groups' amounts can add up to more than a real face holds. One further run has a single group. Where a layer was calculated in two cells, and its lone fragment binds more strongly in the wider one than in the narrower, that gain is left out, as is any smaller repulsion."}, "checks_against_measurements": ["This model missed our pass mark against published processes (70% of each outcome right, and temperatures within 50 K, better than guessing their median and 75% in order). So did an earlier version, whose cases guided its changes. It ran at its own doses, on flat faces, and is fitted to no case, but wasn't built blind to any. Growth counted, self-limited or not, at any temperature that the paper tried, unless one foreign solid stayed favoured. The figures are rev-vdW-DF2's. Its new cases are too few for a pass. Of 6 processes that grew the metal, it grew it in 3, but all of those are just old cases with one more dose. In 6 that grew an oxide or a nitride, it grew no metal, but nothing else either. For 7 precursors, its temperatures of decomposition were a mean 219 K from the published ones (42% of the absolute temperature; +162 K with its sign), or 120 K (23%; +40 K) if their carbon can become graphite, against 85 K for guessing their median. Many of the published ones are only upper bounds, and one is disputed. On the old cases, which are no test of the changes, it grew the metal in 19 of the 24 that did (RPBE in 4, and rev-vdW-DF2 in 2 if every adsorbate crowds every other), and wrongly in 3 of the 11 that didn't. It was off by 78 K (16%; +58 K) in 18 lowest reported temperatures of growth, against 47 K for guessing, and by 267 K (50%; +255 K) in 8 of decomposition, or 126 K (24%; +37 K) with graphite, against 86 K. Temperatures outside 50 to 650 °C count as those ends, and without graphite 9 of the 15 precursors didn't decompose below 650 °C. Most of the processes that grew the metal burn the ligands of Ru, Rh or Ir, and none confirms the model's growth from a chloride, or of a silicide or an aluminide.", "The model also missed our pass mark on published processes for Co, Cu, Ni, Pt, W and four nitrides, with no silicide or aluminide among them. They were listed beforehand, but the model was then changed after runs on closely related cycles, and a few weren't calculated. In rev-vdW-DF2 it grew the metal in 13 of 15 that did (7 if every adsorbate crowds every other, and 4 in RPBE), though two of those were only a Cu precursor's own decomposition. The count stayed at 13 until more of nitrogen's steps were added, which made it 14, but that came after these results had been seen, so the gain is no test. It grew the metal in just 2 of 12 more that had been set aside as poorer tests. It grew a conducting nitride in 2 of 10 that did, and only from 450 °C. Of 28 that gave an oxide, another nitride or nothing, it wrongly grew the conductor in 11 (4 with that crowding), and nothing in 14. With O₂ or O₃ as the only co-reactant, all 12 processes of Co, Cu, Ni and W really gave oxides, but it gave the metal in 7. It was off by a mean 122 K (23% of the absolute temperature; +89 K with its sign) in 11 lowest reported temperatures of growth, most of all on the nitrides, against 79 K for guessing their median. In 11 temperatures of decomposition, many only bounds and none on Cu or Ni, it was off by 264 K (51%; +264 K), or 135 K (26%; +84 K) with graphite, against 66 K. Those figures count as 650 °C the 2 that didn't grow below that, and the 7 that didn't decompose (1 with graphite).", "Against the tabulated enthalpies of 26 whole reactions of 12 precursors (halides, carbonyls and RuO₄), for each molecule of precursor, the mean absolute error was 1.57 eV (47% of the mean size) in rev-vdW-DF2, 1.59 (47%) in r²SCAN+rVV10, 1.94 (57%) in optB88-vdW and 1.76 (52%) in RPBE. Every one was too far uphill in every method, so the methods' spread doesn't show this error. VASP repeated three of them in all but RPBE, and was a further 0.05 to 0.36 eV uphill (2% to 13% of the error). In rev-vdW-DF2, 93 differences between them of over 0.3 eV (5.1 on average) were 15% off, and 95% had the right sign. So rev-vdW-DF2 missed our pass mark (0.5 eV and 15%). For 3 that burn two precursors' ligands, the mean absolute error was 5.53 eV (8.9% of the mean size) in rev-vdW-DF2, 4.46 (7.1%) in r²SCAN+rVV10, 5.67 (9.1%) in optB88-vdW and 4.88 (7.8%) in RPBE. So rev-vdW-DF2 missed our pass mark (the same).", "Against 15 barriers of small molecules on Ru, Rh, Ir and NiAl, derived from measurements (three are those of functionals that match molecular beams, one of them RPBE), the mean absolute error was 0.41 eV (46% of the mean size) in rev-vdW-DF2, 0.50 (55%) in r²SCAN+rVV10, 0.35 (39%) in optB88-vdW and 0.16 (18%) in RPBE. On average rev-vdW-DF2 put the 7 from the gas 0.56 eV (77%) too low, the 5 splittings on the surface 0.29 eV (31%) too low and the 3 recombinations 0.28 eV (22%) too high. In rev-vdW-DF2, 29 differences between them of over 0.2 eV (0.87 on average) were 58% off, and 86% had the right sign. So rev-vdW-DF2 missed our pass mark (0.2 eV and 25%, with differences under 50% off and 85% right in sign). RPBE met it. Trends between faces are barely tested. No measured case had a halogen, a precursor or a large ligand, or was on Mo or a silicide.", "Against 9 binding energies of H, O and small molecules on Ru, Rh and Ir, derived from measurements, the mean absolute error was 0.33 eV (29% of the mean size) in rev-vdW-DF2, 0.49 (43%) in r²SCAN+rVV10, 0.33 (29%) in optB88-vdW and 0.29 (25%) in RPBE. In rev-vdW-DF2, all of them were too strong. RPBE's error is mostly that of NH₃ and two alkanes, which it binds too weakly or not at all. In rev-vdW-DF2, 7 differences between them of over 0.2 eV (0.61 on average) were 25% off, and 100% had the right sign. So rev-vdW-DF2 missed our pass mark (0.2 eV and 25%, with differences under 50% off and 85% right in sign). Trends between faces are barely tested. No measured case had a halogen, a precursor or a large ligand, or was on Mo or a compound."], "this_network": {"fragments": 90, "steps": {"with a saddle": 138, "with no saddle on their lowest proposed path": 1, "with an estimated top": 3}, "layers": 19}, "how_steps_are_given": "Each functional's list is the reaction energy and the barrier (electronic, in eV), and log10 of the rate constant per second at 200, 300 and 400 °C. All are for the bare face, and count from reactants that lie apart, so crowding changes them. A rate is the constant times each reactant's coverage, and a landing's is for one site at its dose's pressure. The bonds and the prefactor are rev-vdW-DF2's, and the prefactor goes with the electronic barrier at 300 °C. The lists of fastest steps rank only scissions, chosen transfers and desorption, and not additions or most other reverse steps, which may be faster.", "cycle": {"simulation": "rev-vdW-DF2's at 400 °C", "outcome": "self-limited growth", "its last cycle's balance for each Ru atom, to two figures, without traces but with side reactions, which an endless supply of gas can make huge": "Ru(C2H5)Cp(CO)2(g) + 11000 N2H4(g) → Ru(s) + 0.91 C2H4(g) + 5.2 HCN(g) + 2 CO(g) + 22000 H2(g) + 11000 N2(g)", "route": "One closed route along that cycle's net flows, for one unit of Ru. Others run beside it, so its net reaction needn't be the balance.", "net": {"reaction": "Ru(C2H5)Cp(CO)2(g) + 5/2 N2H4(g) → Ru(s) + C2H4(g) + 5 HCN(g) + 2 CO(g) + 11/2 H2(g)", "electronic energy, and free energy at 200, 300 and 400 °C with each gas at 1 bar, in eV": {"rev-vdW-DF2": [7.97, -0.53, -1.94, -3.37], "r²SCAN+rVV10": [9.02, 0.52, -0.9, -2.32], "optB88-vdW": [7.41, -1.09, -2.51, -3.94], "RPBE": [6.73, -1.77, -3.19, -4.61]}, "agreement": "The functionals agree on the sign at 300 °C, where they differ by up to 2.29 eV, or 107% of its mean size.", "by_other_methods": {"about": "Enthalpy at 298 K, partly from measurement. The gases and the solid's free atoms are in each method, in Gaussians, with rev-vdW-DF2's vibrations. The atoms condense by their elements' measured enthalpies of sublimation (CRC Handbook, 2000), and a compound forms from its elements in rev-vdW-DF2. It has no spin–orbit coupling, whose lowering of a heavy atom would put deposition further downhill. No rate or simulation uses it. Against the tabulated enthalpies of 12 reductions of gaseous halides and oxides by H₂, the mean absolute error was 0.46 eV (20% of the mean size) in ωB97M-V, 0.55 (23%) in ωB97M(2) and 0.35 (15%) in CCSD(T). So ωB97M-V missed our pass mark (0.5 eV and 15%). On the 26 reactions by which the slabs' methods were checked, the mean absolute error was 0.72 eV (21% of the mean size) in ωB97M-V, 0.85 (25%) in ωB97M(2) and 0.32 (9.4%) in CCSD(T). On the 3 that burn ligands, the mean absolute error was 1.68 eV (2.7% of the mean size) in ωB97M-V, 1.68 (2.7%) in ωB97M(2) and 0.32 (2.1%) in CCSD(T) (on the 1 that gave a value). No scored case had Rh or Ir.", "enthalpy_at_25_°C_eV": {"CCSD(T)": 4.79, "ωB97M-V": 5.12, "ωB97M(2)": 5.47}}}, "doses": [{"dose": "Ru(C2H5)Cp(CO)2", "sum": "Ru(C2H5)Cp(CO)2(g) + C* → Ru(s) + 3/2 CCHCHC* + C2H4(g) + 2 CO(g) + 3/2 H2(g)", "steps": [{"step": "Ru(C2H5)Cp(CO)2(g) → Ru(C2H5)Cp(CO)2*", "rev-vdW-DF2": [-3.6, 0.0, 3.7, 3.7, 3.6], "r²SCAN+rVV10": [-4.15, 0.0, 3.7, 3.7, 3.6], "optB88-vdW": [-3.28, 0.0, 3.7, 3.7, 3.6], "RPBE": [-0.73, 0.0, 3.7, 3.5, 2.5]}, {"step": "Ru(C2H5)Cp(CO)2* → Ru(cyclo[CCHCHCHCH])(C2H5)(CO)2* + H*", "rev-vdW-DF2": [-1.54, 0.13, 13.0, 13.1, 13.1], "r²SCAN+rVV10": [-1.69, 0.07, 13.0, 13.1, 13.1], "optB88-vdW": [-1.5, 0.23, 12.3, 12.5, 12.6], "RPBE": [-1.41, 0.28, 11.7, 12.0, 12.2], "bonds_at_the_saddle": "C–H 1.54 Å", "log10_prefactor": 14.3}, {"step": "Ru(cyclo[CCHCHCHCH])(C2H5)(CO)2* → Ru(C2H5)(CO)2* + cyclo[CCHCHCHCH]*", "rev-vdW-DF2": [0.03, 0.88, 5.0, 6.6, 7.8], "r²SCAN+rVV10": [-0.05, 0.95, 4.2, 6.0, 7.2], "optB88-vdW": [0.13, 0.83, 5.5, 7.1, 8.2], "RPBE": [0.0, 0.63, 7.6, 8.8, 9.6], "bonds_at_the_saddle": "Ru–C 3.21 Å", "log10_prefactor": 14.3}, {"step": "Ru(C2H5)(CO)2* → Ru(C2H5)(CO)* + CO*", "rev-vdW-DF2": [-0.13, 0.09, 11.9, 12.0, 12.2], "r²SCAN+rVV10": [-0.07, 0.12, 11.6, 11.8, 11.9], "optB88-vdW": [-0.09, 0.07, 12.2, 12.3, 12.4], "RPBE": [-0.21, 0.01, 12.8, 12.8, 12.8], "bonds_at_the_saddle": "Ru–C 2.79 Å", "log10_prefactor": 12.9}, {"step": "cyclo[CCHCHCHCH]* → CHCHCHCCH*", "rev-vdW-DF2": [-0.46, 0.46, 8.4, 9.3, 9.8], "r²SCAN+rVV10": [-0.54, 0.48, 8.2, 9.1, 9.7], "optB88-vdW": [-0.4, 0.49, 8.1, 9.0, 9.6], "RPBE": [-0.42, 0.47, 8.4, 9.2, 9.8], "bonds_at_the_saddle": "C–C 1.89 Å", "log10_prefactor": 13.3}, {"step": "Ru(C2H5)(CO)* → Ru(C2H5)* + CO*", "rev-vdW-DF2": [-0.28, 0.07, 12.1, 12.3, 12.5], "r²SCAN+rVV10": [-0.21, 0.11, 11.7, 11.9, 12.1], "optB88-vdW": [-0.36, 0.0, 13.0, 13.1, 13.1], "RPBE": [-0.51, 0.0, 13.0, 13.1, 13.1], "bonds_at_the_saddle": "Ru–C 2.53 Å", "log10_prefactor": 12.9}, {"step": "CHCHCHCCH* → CHCCHCHC* + H*", "rev-vdW-DF2": [-0.4, 0.37, 10.4, 10.9, 11.3], "r²SCAN+rVV10": [-0.46, 0.38, 10.2, 10.8, 11.2], "optB88-vdW": [-0.36, 0.38, 10.2, 10.8, 11.2], "RPBE": [-0.41, 0.36, 10.4, 11.0, 11.4], "bonds_at_the_saddle": "C–H 1.61 Å", "log10_prefactor": 14.2}, {"step": "CHCCHCHC* → CCHCHC* + CH*", "rev-vdW-DF2": [-1.01, 0.57, 7.2, 8.2, 9.0], "r²SCAN+rVV10": [-1.15, 0.56, 7.3, 8.3, 9.0], "optB88-vdW": [-0.9, 0.65, 6.3, 7.5, 8.3], "RPBE": [-0.92, 0.62, 6.7, 7.8, 8.5], "bonds_at_the_saddle": "C–C 1.89 Å", "log10_prefactor": 13.2}, {"step": "Ru(C2H5)* → Ru(C2H4)* + H*", "rev-vdW-DF2": [-0.32, 0.28, 10.3, 10.7, 10.9], "r²SCAN+rVV10": [-0.42, 0.25, 10.6, 10.9, 11.1], "optB88-vdW": [-0.24, 0.37, 9.3, 9.9, 10.2], "RPBE": [-0.1, 0.43, 8.7, 9.3, 9.8], "bonds_at_the_saddle": "C–H 1.56 Å", "log10_prefactor": 13.1}, {"step": "Ru(C2H4)* → Ru* + C2H4*", "note": "Its top is the highest of several saddles.", "rev-vdW-DF2": [-0.1, 0.36, 8.7, 9.3, 9.7], "r²SCAN+rVV10": [-0.11, 0.33, 9.1, 9.5, 9.9], "optB88-vdW": [-0.01, 0.44, 7.9, 8.6, 9.0], "RPBE": [0.25, 0.7, 5.1, 6.3, 7.1], "bonds_at_the_saddle": "Ru–C 2.23 Å", "log10_prefactor": 12.4}, {"step": "C2H4* → C2H4(g)", "rev-vdW-DF2": [1.64, 1.64, -0.6, 2.4, 4.5], "r²SCAN+rVV10": [1.9, 1.9, -3.4, 0.1, 2.6], "optB88-vdW": [1.51, 1.51, 0.8, 3.6, 5.5], "RPBE": [0.77, 0.77, 8.6, 10.1, 11.0], "log10_prefactor": 16.9}, {"step": "CO* → CO(g)", "times": "2", "rev-vdW-DF2": [2.19, 2.19, -6.9, -2.9, -0.2], "r²SCAN+rVV10": [2.37, 2.37, -8.8, -4.5, -1.5], "optB88-vdW": [2.07, 2.07, -5.6, -1.8, 0.7], "RPBE": [1.63, 1.63, -0.9, 2.0, 4.0], "log10_prefactor": 16.3}, {"step": "CH* + C* → CHC*", "rev-vdW-DF2": [1.05, 1.58, -3.8, -0.8, 1.3], "r²SCAN+rVV10": [1.2, 1.72, -5.2, -2.0, 0.2], "optB88-vdW": [0.97, 1.55, -3.5, -0.6, 1.4], "RPBE": [0.96, 1.52, -3.1, -0.3, 1.7], "bonds_at_the_saddle": "C–C 1.92 Å", "log10_prefactor": 13.1}, {"step": "2 CHC* → CCHCHC*", "times": "1/2", "rev-vdW-DF2": [-0.2, 1.27, -0.8, 1.6, 3.3], "r²SCAN+rVV10": [-0.11, 1.41, -2.3, 0.4, 2.2], "optB88-vdW": [-0.28, 1.22, -0.3, 2.0, 3.6], "RPBE": [-0.21, 1.32, -1.3, 1.1, 2.9], "bonds_at_the_saddle": "C–C 2.02 Å", "log10_prefactor": 12.8}, {"step": "2 H* → H2*, with no saddle by assumption", "times": "3/2", "note": "Many starts of H2* fell apart as they relaxed on the learned potential PET-MAD, so the simulation lets it split and rejoin with no saddle, beside any path that has one. DFT didn't test that.", "reaction_energy_eV": {"rev-vdW-DF2": 0.81, "r²SCAN+rVV10": 0.92, "optB88-vdW": 0.74, "RPBE": 0.74}}, {"step": "H2* → H2(g)", "times": "3/2", "rev-vdW-DF2": [0.53, 0.53, 9.0, 9.9, 10.5], "r²SCAN+rVV10": [0.68, 0.68, 7.4, 8.6, 9.4], "optB88-vdW": [0.47, 0.47, 9.6, 10.4, 10.9], "RPBE": [0.32, 0.32, 11.3, 11.8, 12.1], "log10_prefactor": 14.6}, {"step": "Ru* → Ru(s)", "reaction_energy_eV": {"rev-vdW-DF2": -0.82, "r²SCAN+rVV10": -0.86, "optB88-vdW": -0.75, "RPBE": -0.7}}]}, {"dose": "N2H4", "sum": "3/2 CCHCHC* + 5/2 N2H4(g) → 5 HCN(g) + 4 H2(g) + C*", "steps": [{"step": "CCHCHC* → 2 CHC*", "times": "3/2", "rev-vdW-DF2": [0.2, 1.47, -1.1, 1.5, 3.4], "r²SCAN+rVV10": [0.11, 1.52, -1.6, 1.1, 3.0], "optB88-vdW": [0.28, 1.5, -1.4, 1.2, 3.1], "RPBE": [0.21, 1.53, -1.7, 1.0, 2.9], "bonds_at_the_saddle": "C–C 2.02 Å", "log10_prefactor": 14.5}, {"step": "N2H4(g) → N2H4*", "times": "5/2", "rev-vdW-DF2": [-1.83, 0.0, 5.2, 5.1, 5.1], "r²SCAN+rVV10": [-2.01, 0.0, 5.2, 5.1, 5.1], "optB88-vdW": [-1.8, 0.0, 5.2, 5.1, 5.1], "RPBE": [-0.96, 0.0, 5.2, 5.1, 5.1]}, {"step": "N2H4* → 2 NH2*", "times": "5/2", "rev-vdW-DF2": [-2.09, 0.37, 10.0, 10.5, 10.9], "r²SCAN+rVV10": [-2.21, 0.44, 9.2, 9.9, 10.4], "optB88-vdW": [-2.13, 0.34, 10.2, 10.8, 11.1], "RPBE": [-2.0, 0.43, 9.3, 10.0, 10.5], "bonds_at_the_saddle": "N–N 1.82 Å", "log10_prefactor": 13.8}, {"step": "CHC* → CH* + C*", "times": "3", "rev-vdW-DF2": [-1.05, 0.52, 7.7, 8.6, 9.2], "r²SCAN+rVV10": [-1.2, 0.52, 7.7, 8.6, 9.2], "optB88-vdW": [-0.97, 0.58, 7.0, 8.1, 8.8], "RPBE": [-0.96, 0.55, 7.3, 8.3, 9.0], "bonds_at_the_saddle": "C–C 1.92 Å", "log10_prefactor": 13.2}, {"step": "NH2* → NH* + H*", "times": "5", "rev-vdW-DF2": [-0.64, 0.71, 7.3, 8.4, 9.1], "r²SCAN+rVV10": [-0.74, 0.71, 7.3, 8.3, 9.1], "optB88-vdW": [-0.54, 0.81, 6.3, 7.5, 8.4], "RPBE": [-0.46, 0.83, 6.0, 7.3, 8.2], "bonds_at_the_saddle": "N–H 1.40 Å", "log10_prefactor": 14.6}, {"step": "CH* → C* + H*", "times": "3", "rev-vdW-DF2": [-0.12, 0.9, 5.1, 6.6, 7.6], "r²SCAN+rVV10": [-0.23, 0.88, 5.3, 6.8, 7.8], "optB88-vdW": [-0.03, 1.01, 4.0, 5.7, 6.8], "RPBE": [-0.03, 0.97, 4.4, 6.0, 7.1], "bonds_at_the_saddle": "C–H 1.47 Å", "log10_prefactor": 14.5}, {"step": "NH* → H* + N*", "times": "5", "rev-vdW-DF2": [-0.03, 1.23, 1.7, 3.8, 5.2], "r²SCAN+rVV10": [-0.09, 1.28, 1.2, 3.3, 4.8], "optB88-vdW": [0.03, 1.25, 1.4, 3.5, 5.0], "RPBE": [-0.01, 1.16, 2.4, 4.4, 5.7], "bonds_at_the_saddle": "N–H 1.52 Å", "log10_prefactor": 14.5}, {"step": "C* + N* → CN*", "times": "5", "rev-vdW-DF2": [0.94, 2.12, -9.3, -5.4, -2.7], "r²SCAN+rVV10": [1.04, 2.25, -10.7, -6.6, -3.6], "optB88-vdW": [0.81, 2.11, -9.2, -5.3, -2.6], "RPBE": [0.79, 2.06, -8.7, -4.9, -2.2], "bonds_at_the_saddle": "C–N 1.76 Å", "log10_prefactor": 13.2}, {"step": "CN* + H* → HCN*", "times": "5", "rev-vdW-DF2": [0.34, 0.84, 4.1, 5.6, 6.8], "r²SCAN+rVV10": [0.49, 0.92, 3.2, 5.0, 6.2], "optB88-vdW": [0.28, 0.84, 4.1, 5.7, 6.8], "RPBE": [0.34, 0.85, 4.0, 5.6, 6.7], "bonds_at_the_saddle": "C–H 1.44 Å", "log10_prefactor": 13.0}, {"step": "HCN* → HCN(g)", "times": "5", "rev-vdW-DF2": [2.44, 2.44, -8.7, -4.2, -1.1], "r²SCAN+rVV10": [2.66, 2.66, -11.1, -6.2, -2.8], "optB88-vdW": [2.3, 2.3, -7.2, -3.0, 0.0], "RPBE": [1.6, 1.6, 0.3, 3.2, 5.2], "log10_prefactor": 17.2}, {"step": "2 H* → H2*, with no saddle by assumption", "times": "4", "values": "as above"}, {"step": "H2* → H2(g)", "times": "4", "values": "as above"}]}]}, "competing_reactions": {"fastest_steps_of_each_reactant_and_ligand": {"Ru(C2H5)Cp(CO)2*": [{"step": "Ru(C2H5)Cp(CO)2* → Ru(cyclo[CCHCHCHCH])(C2H5)(CO)2* + H*", "values": "as above"}, {"step": "Ru(C2H5)Cp(CO)2* → Ru(C2H5)(CO)2* + (Cp)*", "note": "Its top is the highest of several saddles.", "rev-vdW-DF2": [-1.52, 0.24, 10.7, 11.1, 11.4], "r²SCAN+rVV10": [-1.71, 0.27, 10.5, 11.0, 11.3], "optB88-vdW": [-1.42, 0.24, 10.8, 11.2, 11.5], "RPBE": [-1.45, 0.28, 10.4, 10.9, 11.2], "bonds_at_the_saddle": "Ru–C 2.17 Å", "log10_prefactor": 13.3}, {"step": "Ru(C2H5)Cp(CO)2* → Ru(C2H5)Cp(CO)* + CO*", "rev-vdW-DF2": [0.4, 8.3, 9.1, 9.7], "r²SCAN+rVV10": [-1.3, 0.44, 7.9, 8.8, 9.5], "optB88-vdW": [0.25, 10.0, 10.5, 10.9], "RPBE": [-1.4, 0.18, 10.7, 11.1, 11.4], "bonds_at_the_saddle": "Ru–C 2.17 Å", "log10_prefactor": 12.7}, {"step": "Ru(C2H5)Cp(CO)2* → Ru(C2H5)Cp(CO)2(g)", "rev-vdW-DF2": [3.6, 3.6, -18.7, -11.9, -7.2], "r²SCAN+rVV10": [4.15, 4.15, -24.6, -16.8, -11.3], "optB88-vdW": [3.28, 3.28, -15.4, -9.2, -4.9], "RPBE": [0.73, 0.73, 11.8, 13.1, 13.1], "log10_prefactor": 19.7}], "N2H4*": [{"step": "N2H4* → 2 NH2*", "values": "as above"}, {"step": "N2H4* → NH2NH* + H*", "rev-vdW-DF2": [-0.89, 0.73, 7.2, 8.2, 8.9], "r²SCAN+rVV10": [-1.0, 0.77, 6.7, 7.8, 8.6], "optB88-vdW": [-0.81, 0.78, 6.6, 7.8, 8.5], "RPBE": [-0.71, 0.85, 5.9, 7.2, 8.1], "bonds_at_the_saddle": "N–H 1.46 Å", "log10_prefactor": 14.6}, {"step": "N2H4* → N2H4(g)", "rev-vdW-DF2": [1.83, 1.83, -1.5, 1.7, 3.9], "r²SCAN+rVV10": [2.01, 2.01, -3.4, 0.1, 2.6], "optB88-vdW": [1.8, 1.8, -1.2, 2.0, 4.2], "RPBE": [0.96, 0.96, 7.7, 9.3, 10.4], "log10_prefactor": 17.8}], "C2H5*": [{"step": "C2H5* → C2H4* + H*", "rev-vdW-DF2": [-0.48, 0.23, 11.5, 11.7, 11.9], "r²SCAN+rVV10": [-0.56, 0.21, 11.7, 11.8, 12.0], "optB88-vdW": [-0.41, 0.31, 10.6, 11.0, 11.3], "RPBE": [-0.31, 0.36, 10.1, 10.6, 10.9], "bonds_at_the_saddle": "C–H 1.52 Å", "log10_prefactor": 13.7}, {"step": "C2H5* → CH3CH* + H*", "rev-vdW-DF2": [-0.51, 0.26, 11.4, 11.7, 11.9], "r²SCAN+rVV10": [-0.56, 0.27, 11.3, 11.6, 11.9], "optB88-vdW": [-0.43, 0.32, 10.8, 11.2, 11.5], "RPBE": [-0.5, 0.28, 11.2, 11.5, 11.8], "bonds_at_the_saddle": "C–H 1.56 Å", "log10_prefactor": 14.0}, {"step": "C2H5* → CH2* + CH3*", "rev-vdW-DF2": [-0.52, 0.92, 4.0, 5.6, 6.8], "r²SCAN+rVV10": [-0.63, 0.98, 3.3, 5.1, 6.3], "optB88-vdW": [-0.39, 0.94, 3.8, 5.5, 6.6], "RPBE": [-0.31, 0.97, 3.4, 5.1, 6.4], "bonds_at_the_saddle": "C–C 2.05 Å", "log10_prefactor": 13.7}], "(Cp)*": [{"step": "(Cp)* → cyclo[CCHCHCHCH]* + H*", "rev-vdW-DF2": [0.01, 0.65, 7.5, 8.5, 9.2], "r²SCAN+rVV10": [-0.04, 0.68, 7.2, 8.2, 9.0], "optB88-vdW": [0.06, 0.69, 7.1, 8.1, 8.9], "RPBE": [0.04, 0.68, 7.2, 8.2, 9.0], "bonds_at_the_saddle": "C–H 1.65 Å", "log10_prefactor": 14.2}, {"step": "(Cp)* → CHCHCHCHCH*", "rev-vdW-DF2": [-0.06, 0.56, 7.4, 8.4, 9.1], "r²SCAN+rVV10": [-0.18, 0.58, 7.2, 8.2, 8.9], "optB88-vdW": [0.01, 0.6, 7.0, 8.1, 8.8], "RPBE": [-0.07, 0.58, 7.2, 8.2, 9.0], "bonds_at_the_saddle": "C–C 1.94 Å", "log10_prefactor": 13.3}], "CO*": [{"step": "CO* → C* + O*", "rev-vdW-DF2": [-0.78, 1.51, -3.3, -0.5, 1.4], "r²SCAN+rVV10": [-0.95, 1.5, -3.2, -0.5, 1.4], "optB88-vdW": [-0.69, 1.59, -4.1, -1.3, 0.8], "RPBE": [-0.52, 1.73, -5.6, -2.5, -0.3], "bonds_at_the_saddle": "C–O 1.76 Å", "log10_prefactor": 12.7}, {"step": "CO* → CO(g)", "values": "as above"}]}, "the_precursor_alone": {"about": "One dose and purge of the precursor on the clean face at 400 °C, in rev-vdW-DF2's simulation.", "gases_given_off_less_taken_up_per_nm2": {"H2(g)": 7.1, "CO(g)": 6.3, "Ru(C2H5)Cp(CO)2(g)": -3.1, "C2H4(g)": 2.1}, "left_on_each_nm2": {"CCHCHC*": 4.4, "C2*": 0.079}, "one_of_its_routes": "Ru(C2H5)Cp(CO)2(g) → Ru(s) + 5/4 CCHCHC* + C2H4(g) + 2 CO(g) + 7/4 H2(g)", "steps": [{"step": "Ru(C2H5)Cp(CO)2(g) → Ru(C2H5)Cp(CO)2*", "values": "as above"}, {"step": "Ru(C2H5)Cp(CO)2* → Ru(cyclo[CCHCHCHCH])(C2H5)(CO)2* + H*", "values": "as above"}, {"step": "Ru(cyclo[CCHCHCHCH])(C2H5)(CO)2* → Ru(C2H5)(CO)2* + cyclo[CCHCHCHCH]*", "values": "as above"}, {"step": "Ru(C2H5)(CO)2* → Ru(C2H5)(CO)* + CO*", "values": "as above"}, {"step": "cyclo[CCHCHCHCH]* → CHCHCHCCH*", "values": "as above"}, {"step": "Ru(C2H5)(CO)* → Ru(C2H5)* + CO*", "values": "as above"}, {"step": "CHCHCHCCH* → CHCCHCHC* + H*", "values": "as above"}, {"step": "CHCCHCHC* → CCHCHC* + CH*", "values": "as above"}, {"step": "Ru(C2H5)* → Ru(C2H4)* + H*", "values": "as above"}, {"step": "Ru(C2H4)* → Ru* + C2H4*", "values": "as above"}, {"step": "C2H4* → C2H4(g)", "values": "as above"}, {"step": "CO* → CO(g)", "times": "2", "values": "as above"}, {"step": "CH* → C* + H*", "times": "1/2", "values": "as above"}, {"step": "CH* + C* → CHC*", "times": "1/2", "values": "as above"}, {"step": "2 CHC* → CCHCHC*", "times": "1/4", "values": "as above"}, {"step": "2 H* → H2*, with no saddle by assumption", "times": "7/4", "values": "as above"}, {"step": "H2* → H2(g)", "times": "7/4", "values": "as above"}, {"step": "Ru* → Ru(s)", "values": "as above"}]}, "by_thermodynamics": {"about": "Each reactant's most favourable overall reaction by itself or with the film, whatever its rate, among the calculated solids and this network's gases, by rev-vdW-DF2's free energy at 300 °C.", "Ru(C2H5)Cp(CO)2": {"reaction": "Ru(C2H5)Cp(CO)2(g) → Ru(s) + 11/2 C(s) + CO2(g) + 5/2 CH4(g)", "electronic energy, and free energy at 200, 300 and 400 °C with each gas at 1 bar, in eV": {"rev-vdW-DF2": [-3.8, -5.16, -5.42, -5.66], "r²SCAN+rVV10": [-3.84, -5.2, -5.46, -5.7], "optB88-vdW": [-3.78, -5.14, -5.4, -5.64], "RPBE": [-3.04, -4.4, -4.66, -4.9]}, "agreement": "The functionals agree on the sign at 300 °C, where they differ by up to 0.80 eV, or 15% of its mean size."}, "N2H4": {"reaction": "N2H4(g) → 2 H2(g) + N2(g)", "electronic energy, and free energy at 200, 300 and 400 °C with each gas at 1 bar, in eV": {"rev-vdW-DF2": [-0.21, -1.88, -2.13, -2.38], "r²SCAN+rVV10": [-0.06, -1.73, -1.98, -2.23], "optB88-vdW": [-0.34, -2.0, -2.25, -2.51], "RPBE": [-0.4, -2.07, -2.32, -2.57]}, "agreement": "The functionals agree on the sign at 300 °C, where they differ by up to 0.34 eV, or 16% of its mean size."}}, "decomposition_in_the_gas": {"method": "Single points in Gaussian bases in our DFT code, on PBE0-D3(BJ) structures, for the single steps that a search with the learned potential OrbMol-v2 found likeliest. Saddles have transition-state theory's rates, and bonds that break without one a ceiling, from rejoining at every collision. The rates are for 10 Pa of the vapour in 100 Pa of N2, and are forward ones alone, so less is lost where the products rejoin. Surfaces, chains and routes of several steps aren't counted, and can be far faster. Against 5 measured rates of silanes' and aluminium alkyls' eliminations at high pressure, the rates were off by a mean factor of 18.1 in ωB97M-V, 19.8 in PBE0-D3(BJ) and 86.0 in r²SCAN-D4. As free-energy barriers, in ωB97M-V, 8 differences between them of over 0.2 eV (0.68 on average) were 29% off, and 100% had the right sign. So ωB97M-V missed our pass mark (tenfold, with differences under 50% off and 85% right in sign). No transition metal's rate was checked, nor the slowing at low pressure. These rates aren't in the simulation.", "Ru(C2H5)Cp(CO)2": {"fastest_at_400_°C": "Ru(C2H5)Cp(CO)2 → Ru(C2H5)Cp(CO) + CO", "doubts": ["Some of these results are doubtful; see the notes after them."], "log10 of a ceiling on the calculated channels' forward rate per second at 200, 300 and 400 °C": {"ωB97M-V": [3.2, 5.5, 6.3], "PBE0-D3(BJ)": [0.2, 3.3, 5.4], "r²SCAN-D4": [-1.3, 2.2, 4.7], "ωB97M(2)": [2.0, 4.7, 6.1], "CCSD(T)": [2.4, 5.0, 6.2]}, "notes_on_the_results": {"doubts": ["In Ru(C2H5)Cp(CO) a C–H bond fills the empty site, and has to be displaced for the products to rejoin, so the ceiling may be far too high."]}}, "N2H4": {"fastest_at_400_°C": "N2H4 → 2 NH2", "doubts": ["The total lacks N2H4 → NHNH + H2, which has no rate but may be faster."], "log10 of a ceiling on the calculated channels' forward rate per second at 200, 300 and 400 °C": {"ωB97M-V": [-16.7, -11.6, -8.0], "PBE0-D3(BJ)": [-16.1, -11.1, -7.6], "r²SCAN-D4": [-13.5, -9.0, -5.9], "ωB97M(2)": [-16.8, -11.7, -8.1], "CCSD(T)": [-15.6, -10.7, -7.3]}}}}, "simulated_growth": {"about": "Simulated every 25 °C. Growth is the metal's atoms a nm² in the last cycle, and counts from 0.15. It's unlimited, as in chemical vapour deposition, if it's over 30 or if a dose of the precursor by itself still deposits over a quarter as much after 200 to 1,900 s of it, on the shared steps, which lack any traps or routes that this cycle's add. That deposit may then still be changing, by tenfold or more. What one reactant deposits otherwise is named at about that share, and etching is a net loss of the metal. Such rates assume an endless supply of gas. Self-limited growth needn't be saturated, since the cycle may clear the residues that stop a reactant by itself. A window is where growth is self-limited, the metal's share of the deposit is within 9 at.% of the film's, the precursor doesn't go on depositing with its residues, and no foreign solid is named. One is named only if it's favoured at the end of every dose (in unlimited growth, of the precursor's), among the elements and the incomplete set of compounds, nearly all binary, that were calculated. The face also has to hold over one atom a nm² of each of its foreign elements, even if only in whole ligands, so a solid may be favoured within a window too. Of several, the one that gains most for each of its atoms is named, though another may be more stable. All four functionals put every checked deposition from a halide, a carbonyl or RuO4 too far uphill, by about half of its enthalpy's mean size, so a lack of growth, or etching, may be false even where they agree.", "doubt": "The precursor's carbon has no sink in the model's main runs, so any that stays shuts the face, and limits the growth by assumption. A lack of deposition by the precursor alone, or a window's upper end, is therefore no sign that it's stable. In the other limit, if its carbon can also become graphite with no barrier, which may be too easy, the precursor alone first goes on depositing at 325 °C in rev-vdW-DF2. Only bare C atoms and chains become graphite, so any other fragments can jam the face, and delay that by over 100 K. Whether rev-vdW-DF2 has a window rests on which adsorbates are assumed to crowd each other.", "rev-vdW-DF2": {"outcomes": {"50 to 325 °C": "no growth of Ru, with solid C favoured", "350 °C": "self-limited growth, with solid C favoured", "375 to 650 °C": "self-limited growth"}, "°C": [100, 150, 200, 250, 300, 350, 400], "Ru in a cycle": [0, 0, 0, 0, 0, 0.47, 2.7], "Ru from the precursor alone, with no sink for its carbon": [0, 0, 0, 0, 0, 0, 0], "Ru from the precursor alone, if its residues can form solids, and its carbon graphite, with no barrier": [0, 0, 0, 0, 0.026, 4.5, 6.3], "C left in broken ligands by its first dose": [12, 17, 17, 18, 18, 18, 18], "at_325_°C_where_the_cycles_give_no_growth": {"left_on_each_nm2": {"N*": 7.2, "CCHCHC*": 4.4}, "most_limiting_step": "C* + N* → CN*, in the dose and purge of N2H4. Its barrier on the bare face is 2.12 eV. Made ten times faster both ways, it raises the growth a few cycles later from 0.0015 to 0.33, the most of 31 tried that pile up no residue. Over the last 20 of 200 more cycles the mean growth is 0.33 with that haste, and 0.0015 without."}}, "r²SCAN+rVV10": {"outcomes": {"50 to 350 °C": "no growth of Ru, with solid C favoured", "375 °C": "self-limited growth, with solid C favoured", "400 to 650 °C": "self-limited growth"}, "°C": [100, 150, 200, 250, 300, 350, 400], "Ru in a cycle": [0, 0, 0, 0, 0, 0, 2.2], "Ru from the precursor alone, with no sink for its carbon": [0, 0, 0, 0, 0, 0, 0], "Ru from the precursor alone, if its residues can form solids, and its carbon graphite, with no barrier": [0, 0, 0, 0, 0, 0.3, 4.6], "C left in broken ligands by its first dose": [10, 16, 17, 17, 18, 18, 18], "at_350_°C_where_the_cycles_give_no_growth": {"left_on_each_nm2": {"N*": 8.1, "CCHCHC*": 4.5}, "most_limiting_step": "C* + N* → CN*, in the dose and purge of N2H4. Its barrier on the bare face is 2.25 eV. Made ten times faster both ways, it raises the growth a few cycles later from 0.0019 to 0.15, the most of 35 tried that pile up no residue. Over the last 20 of 200 more cycles the mean growth is 0.15 with that haste, and 0.0019 without."}}, "optB88-vdW": {"outcomes": {"50 to 350 °C": "no growth of Ru, with solid C favoured", "375 to 650 °C": "self-limited growth"}, "°C": [100, 150, 200, 250, 300, 350, 400], "Ru in a cycle": [0, 0, 0, 0, 0, 0, 2.8], "Ru from the precursor alone, with no sink for its carbon": [0, 0, 0, 0, 0, 0, 0], "Ru from the precursor alone, if its residues can form solids, and its carbon graphite, with no barrier": [0, 0, 0, 0, 0.01, 4.5, 5.7], "C left in broken ligands by its first dose": [12, 17, 17, 18, 18, 18, 18], "at_350_°C_where_the_cycles_give_no_growth": {"left_on_each_nm2": {"N*": 5.3, "CCHCHC*": 4.4}, "most_limiting_step": "C* + N* → CN*, in the dose and purge of N2H4. Its barrier on the bare face is 2.11 eV. Made ten times faster both ways, it raises the growth a few cycles later from 0.0033 to 2.1, the most of 35 tried that pile up no residue. Over the last 20 of 200 more cycles the mean growth is 2.1 with that haste, and 0.0033 without."}}, "RPBE": {"outcomes": {"50 to 250 °C": "no growth of Ru, with solid C favoured", "275 to 350 °C": "no growth of Ru", "375 to 650 °C": "self-limited growth"}, "°C": [100, 150, 200, 250, 300, 350, 400], "Ru in a cycle": [0, 0, 0, 0.008, 0.047, 0.12, 0.19], "Ru from the precursor alone, with no sink for its carbon": [0, 0, 0, 0, 0, 0, 0], "Ru from the precursor alone, if its residues can form solids, and its carbon graphite, with no barrier": [0.018, 0.014, 0.012, 0.012, 0.013, 0.011, 0.011], "C left in broken ligands by its first dose": [6.4, 6.3, 7.6, 7.2, 4.8, 3.4, 3.2], "at_350_°C_where_the_cycles_give_no_growth": {"left_on_each_nm2": {"N*": 4.4, "C*": 2.8}, "most_limiting_step": "HCN* → HCN(g), in the dose and purge of N2H4. Its barrier on the bare face is 1.60 eV. Made ten times faster both ways, it raises the growth a few cycles later from 0.12 to 0.23, the most of 41 tried that pile up no residue. Over the last 20 of 200 more cycles the mean growth is 0.23 with that haste, and 0.12 without."}}, "rev-vdW-DF2, if every adsorbate crowds every other": {"50 to 425 °C": "no growth of Ru, with solid C favoured", "450 °C": "self-limited growth, with solid C favoured", "475 to 650 °C": "self-limited growth"}}, "one_simulated_cycle": {"about": "Cycle 3 of rev-vdW-DF2's simulation at 400 °C, on each nm². Only the largest amounts are given.", "doses": [{"dose": "Ru(C2H5)Cp(CO)2", "gases_given_off_less_taken_up": {"CO(g)": 5.4, "H2(g)": 4.2, "Ru(C2H5)Cp(CO)2(g)": -2.7, "C2H4(g)": 2.5, "N2(g)": 0.15, "HCN(g)": 0.0085}, "left_after_its_purge": {"CCHCHC*": 4.4, "N*": 4.3, "C2*": 0.081}}, {"dose": "N2H4", "gases_given_off_less_taken_up": {"H2(g)": 60000, "N2H4(g)": -30000, "N2(g)": 30000, "HCN(g)": 14, "NH3(g)": 0.0086}, "left_after_its_purge": {"N*": 4.6, "C*": 3.8}}]}, "simulated_window_up_to_400_°C": {"rev-vdW-DF2": "375 to 400 °C", "r²SCAN+rVV10": "400 °C", "optB88-vdW": "375 to 400 °C", "RPBE": "375 to 400 °C", "agreement": "All have one, and share 400 °C.", "rev-vdW-DF2, if every adsorbate crowds every other": "none", "what the precursor's own deposition leaves of each window if its carbon can also become graphite with no barrier": {"rev-vdW-DF2": "none", "r²SCAN+rVV10": "none", "optB88-vdW": "none", "RPBE": "375 to 400 °C"}, "caveat": "Within rev-vdW-DF2's window, a long dose of the precursor by itself favours solid C. It might go on decomposing on that solid, which the model can't show, so a real window may end far lower.", "solids_within_a_cycle": "At 400 °C rev-vdW-DF2 favours solid C after Ru(C2H5)Cp(CO)2, by 0.84 eV an atom. The model keeps such atoms on top, for another dose to remove, so a real film may be less pure, or that solid.", "self-limited growth, without the window's other conditions": {"rev-vdW-DF2": "350 to 400 °C", "r²SCAN+rVV10": "375 to 400 °C", "optB88-vdW": "375 to 400 °C", "RPBE": "375 to 400 °C"}}}